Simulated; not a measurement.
{"formula": "Cu2O", "space_group": "P2_1/m", "property": "band gap", "method": {"name": "HSE06, without phonons or spin–orbit coupling, but for the values that name the coupling", "program": "dft", "known_error": "In our tests on 80 compounds of Cu or Ag, HSE06 missed the measured gap by 0.35 eV on average, and was usually too narrow."}, "notes": ["The change that spin–orbit coupling makes to the gap is from HSE06 made self-consistent with it.", "Coordinates of k are in the reciprocal axes of the conventional cell.", "The remaining notes are on the crystal's structure and ground state.", "r²SCAN binds monovalent Cu in oxides too weakly against divalent Cu and the metal, by about 0.1 eV for each Cu atom in our test against measurement. So it makes Cu₂O unstable against CuO and Cu, though the real one is stable.", "r²SCAN puts Cu's and Ag's filled d levels too high, so such a compound's gap is typically 0.8 to 1.5 eV too narrow, and can close."], "caution": "The crystal's structure or ground state is in some doubt; see the notes after the results.", "values": {"band_gap_eV": 0.36, "gap_type": "indirect", "valence_top_at": "zone-boundary point k = (0.5, 0, −0.5)", "conduction_bottom_at": "Γ", "least_direct_gap_eV": 0.65, "least_direct_gap_at": "Γ", "band_gap_with_spin_orbit_eV": 0.35, "least_direct_gap_with_spin_orbit_eV": 0.64}, "measured": ["Measured on Cu2O (Pn-3m): band gap 2.17 eV (0 K, direct).", "Measured on Cu2O (cuprite, Pn-3m): band gap 2.1 eV.", "Measured on Cu2O (Pn-3m): band gap 2.1 eV (direct).", "Measured on Cu2O (phase not stated): band gap 2.1 eV (298 K, from conductivity slope or optical absorption edge, not stated which).", "Measured on Cu2O (Pn-3m): band gap 2.16 eV."], "structure": {"cell": {"a": 3.211, "b": 5.191, "c": 4.547, "beta": 99.09}, "sites": [["Cu", "2a", 0, 0, 0], ["Cu", "2d", 0.5, 0, 0.5], ["O", "2e", 0.1433, 0.25, 0.2929]], "relaxed_in": "r²SCAN", "starting_structure": "a calculated one from the Open Quantum Materials Database"}, "ground_state": {"method": "r²SCAN", "program": "dft", "energy_above_hull_meV_per_atom": 162, "band_gap_eV": 0.0, "magnetic_order": "none"}, "notes_on_the_results": {"notes": ["The remaining notes are on the crystal's structure and ground state.", "The crystal's relaxation began in space group P2_1 with 6 atoms in the primitive cell, and ended within 0.03 Å of the higher symmetry of space group P2_1/m.", "Another structure of this formula, a measured one (COD 9007497) in space group Pn-3m, lies 136 meV per atom below the crystal."]}, "run_times": {"this_property": ["HSE06 single point with band energies, 2 runs (6 atoms, 224 k-points): 16 s (bands at 5 k-points) and 64 s (bands at 3 k-points) on 16 vCPUs.", "HSE06 single point (6 atoms, 224 k-points): 40 s on 16 vCPUs (AMD EPYC).", "r²SCAN+SOC single point with band energies (6 atoms, 384 k-points, with a search for the band edges over many further k-points): 21 s on 16 vCPUs (AMD EPYC).", "HSE06+SOC single point with band energies, 2 runs (6 atoms, 224 k-points): 2.8 min (bands at 2 k-points) and 3.6 min (bands at 5 k-points) on 16 vCPUs (AMD EPYC).", "Together these used 2.4 vCPU-hours."]}}